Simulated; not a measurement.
{"property": "hyperfine couplings of a paramagnetic defect, as ESR and ENDOR would see them", "host": "monoclinic ZrO₂", "formula": "ZrO2", "defect": "Fe on a site of Zr", "symbol": "Fe_Zr", "charge": -2, "spin_S": "2", "method": "Every coupling is calculated by DFT, and not measured, in the plane-wave PAW program VASP 6.6.1 (a patched build), with the tensors as in Szász, Hornos, Marsman and Gali (Phys. Rev. B 88, 075202). Each is under its method's name: the screened hybrid HSE06; DD-PBE0, an unscreened hybrid with a share of 1/ε∞ = 0.206 of exact exchange (with ε∞ from r²SCAN in our DFT code); the meta-GGA r²SCAN; or the GGA PBEsol. With less exact exchange a trapped carrier tends to spread further. The cell has 144 sites, on r²SCAN's lattice from our DFT code, with the Γ point alone, a cutoff of 400 eV and the PAW files Fe_pv, O and Zr_sv_GW. The starting structure and the spin came from an earlier search over sites, shapes and spins, in r²SCAN and HSE06 in our DFT code. HSE06 relaxed it at that spin, aiming at forces under 0.05 eV/Å. Each method was then made self-consistent at that one structure and spin, from HSE06's orbitals. The contact term includes VASP's perturbative term for the core's polarisation at Fe and O, which VASP finds with a GGA's potential in every method. It leaves out the frozen core's polarisation at Zr. No zero-field splitting is given, since this method can't give one for spins on heavier atoms or on separate anions. The calculation is scalar-relativistic, with no spin–orbit coupling, and so has no g shift and no orbital term. It has no vibrations either. Nuclear spins, moments and abundances are from EasySpin's table, after Stone (IAEA INDC(NDS)-0658 and 0650).", "lab_check": "For transition-metal guests' own nuclei, the method missed its check against 28 measured couplings: HSE06's median error in a coupling's size was 39%, with 8 within 30%. DD-PBE0's was 39%, r²SCAN's 51% and PBEsol's 48%. Even the 16 d³ and d⁵ ions of V to Fe, which have little orbital moment, were all too small in size in HSE06, by 30 to 57%. The 5 d⁷ and d⁸ ions of Co, Ni and Cu, whose orbital term is left out, were all too large, by 15 to 216%. For nuclei other than transition-metal guests' own, the method passed its check against 73 measured couplings of 45 centres: HSE06's median error in a coupling's size was 7%, with 65 within 30%. DD-PBE0's was 7%, r²SCAN's 10% and PBEsol's 19%. HSE06's median error in 16 measured quadrupole couplings' sizes was 8%, and 58 of 71 centres had the point group of their source's model. Signs weren't checked, and many of the measured values were read from abstracts or from others' tables. Another 8 measured centres have no finished calculation.", "known_error": "In tests in HSE06 on a few centres, the largest coupling of the atom with the most spin changed by up to 7% in a cell twice as large (5 centres, in SiC, AlN, Si₃N₄ and HfO₂), by up to 3% with a higher cutoff and finer grids (9 centres), and by under 1% when relaxed further (10). In the first two of those tests, weaker couplings changed by up to 11% and 6%. All of those were at the Γ point. For five more centres in smaller cells of InGaZnO₄, In₂O₃ and ZnO, three of them at a mean-value point, the higher cutoff and finer grids changed none by over 4%. In narrower gaps the spin reaches further, and the errors are larger: for Se⁺ in Si, in PBEsol, 512 sites on a mesh changed the nearest Si's coupling by about 20%, and a weaker one by over a factor of two. Each PAW file was tested on a few small radicals or free ions, against all-electron X2C in PySCF in the same functional, with the coupling's operator by our own code. Each isotope below has VASP's error in a for the worst test with s-like spin, and for the worst with pure p or d spin, whose a comes from polarisation alone, where there was such a test. Those errors are percentages of the all-electron HSE06 value, and a positive one lies on the side away from zero. With p or d spin, much of r²SCAN's and PBEsol's difference from HSE06 in a is this error in the core's treatment, so b and the atoms' spins compare the functionals more fairly. The field gradients weren't tested in that way. Quadrupole couplings of B, Zn, Ga, Ge and In may be somewhat off. Searching 47 defects again, with three times the random moves, found a state that was over 0.1 eV lower at 5 of their 154 stable charges (3%), all in oxides.", "definitions": "Couplings are for H = S·A·I, with the state's whole spin S, and include the sign of the isotope's magnetic moment. The isotropic part a is the contact term. The axial part b is half of the dipolar principal value of largest size, so an axial tensor has a + 2b along its axis and a − b across it. At g = 2, 28.0 MHz splits a line by 1 mT. Vzz is the electric field gradient's principal value of largest size, and η is |Vxx − Vyy|/|Vzz|. In the methods other than HSE06, b and Vzz are from the principal values whose axes lie nearest to HSE06's. An atom's spin is the net spin, in electrons, of all the space that is nearer to it than to any other atom, so a vacancy's is shared among its neighbours. The parts by angular momentum are those within its PAW sphere, which misses much of a diffuse orbital and can take in some of a neighbour's. Places are in Å from the defect's middle. They and the axes are in the Cartesian frame of the primitive cell below. A small v is a vacancy.", "notes": ["Spin lies in the d shell of Fe. Except in high-spin d⁵ and octahedral d³, the missing orbital term can change its couplings by up to a factor of three, or even their sign.", "A small a of Zr is rough, and wasn't used in finding the point group. The couplings were calculated with VASP's fine grid doubled. "], "structure_in_HSE06": {"in_words": "One Fe lies on a 7-fold site of Zr, with 7 O at 2.09 to 2.47 Å.", "atoms_as_element_x_y_z_spin": ["Fe 0.00 0.00 0.00 3.74", "O -1.74 1.13 -0.28 0.04", "O -1.16 -1.56 0.82 0.03", "O -0.72 -0.70 -1.90 0.05", "O 0.74 1.48 1.51 0.03", "O 1.69 -1.18 -0.99 0.03", "O 1.21 1.60 -1.21 0.02", "O 1.26 -1.15 1.78 0.02"]}, "spin_on_all_atoms_by_element": {"HSE06": {"Fe": 3.74, "O": 0.23, "Zr": 0.02}, "DD-PBE0": {"Fe": 3.73, "O": 0.25, "Zr": 0.03}, "r²SCAN": {"Fe": 3.7, "O": 0.28, "Zr": 0.02}, "PBEsol": {"Fe": 3.62, "O": 0.36, "Zr": 0.03}}, "isotopes": {"⁵⁷Fe": {"I": "1/2", "γ/2π_MHz/T": 1.379, "natural_abundance_percent": 2.119, "tests_on_radicals": {"with pure d spin": {"all_electron_a_in_HSE06_MHz": -40.0, "VASP's_error_percent": {"HSE06": -3, "r²SCAN": 23, "PBEsol": 2}}}}, "¹⁷O": {"I": "5/2", "γ/2π_MHz/T": -5.774, "Q_barn": -0.0256, "natural_abundance_percent": 0.038, "tests_on_radicals": {"with s-like spin": {"all_electron_a_in_HSE06_MHz": -275, "VASP's_error_percent": {"HSE06": 3, "r²SCAN": 15, "PBEsol": 6}}, "with pure p spin": {"all_electron_a_in_HSE06_MHz": -58.8, "VASP's_error_percent": {"HSE06": 5, "r²SCAN": 69, "PBEsol": 19}}, "VASP's_error_in_b_in_HSE06_percent": 2}}, "⁹¹Zr": {"I": "5/2", "γ/2π_MHz/T": -3.975, "Q_barn": -0.176, "natural_abundance_percent": 11.22, "tests_on_radicals": {"with pure d spin": {"all_electron_a_in_HSE06_MHz": 241, "VASP's_error_percent": {"HSE06": 16, "r²SCAN": 58}}, "with s-like spin": {"all_electron_a_in_HSE06_MHz": -255, "VASP's_error_percent": {"HSE06": -12, "r²SCAN": -9, "PBEsol": -10}}, "VASP's_error_in_b_in_HSE06_percent": 0}}}, "about_the_shells": "No symmetry was imposed on the runs. The approximate point group has those of the crystal's operations that keep the nearby atoms within 0.07 Å (0.2 Å in a flexible network, if its bonds match), and the main spins and their couplings within 15%, in HSE06 or on a mesh if one was run. Spins and tensors are averaged over it, since the supercell and its k-point often have less symmetry than the defect. Where they split like nuclei by more than that, the group found is too low. A shell is the nuclei of one element that lie about as far from the defect's middle and whose principal values match within about 5% of the largest, by symmetry or by chance. Its values are their mean, and its place, neighbours and axis are those of one of them. Only the defect's own atoms, those with the most spin and the most strongly coupled are given, and none that lies nearly as close to the defect's image in the next cell. The values are for one frozen structure, whose spin can be gathered on fewer atoms than ESR finds. A real centre that hops or tunnels between like distortions shows their average, and one on another of the host's sites may differ.", "approximate_point_group": "C1", "shells": [{"nucleus": "⁵⁷Fe", "count": 1, "role": "the defect's own and the one with the most spin in HSE06", "place_Å": "0.00 0.00 0.00", "neighbours": "6 O at 2.09 to 2.34 Å", "spin_on_each_atom": {"HSE06": 3.742, "DD-PBE0": 3.725, "r²SCAN": 3.699, "PBEsol": 3.619}, "spin_in_its_sphere_in_HSE06": {"s": 0.014, "p": 0.016, "d": 3.664}, "isotropic_a_MHz": {"HSE06": -22.2, "DD-PBE0": -21.7, "r²SCAN": -18.6, "PBEsol": -18.5}, "core's_part_of_a_in_HSE06_MHz": -31.7, "axial_b_MHz": {"HSE06": 5.8, "DD-PBE0": 5.75, "r²SCAN": 5.31, "PBEsol": 5.22}, "principal_values_in_HSE06_MHz": [-28.8, -27.3, -10.6], "axis_of_b_in_HSE06": "-0.04 0.07 1.00"}, {"nucleus": "¹⁷O", "count": 1, "place_Å": "-1.74 1.13 -0.28", "from_the_nearest_atom_with_the_most_spin_Å": 2.09, "neighbours": "2 Zr at 1.96 to 2.07 Å and 1 Fe at 2.09 Å", "spin_on_each_atom": {"HSE06": 0.037, "DD-PBE0": 0.039, "r²SCAN": 0.045, "PBEsol": 0.057}, "spin_in_its_sphere_in_HSE06": {"s": 0.005, "p": 0.025}, "isotropic_a_MHz": {"HSE06": -10.6, "DD-PBE0": -10.7, "r²SCAN": -11.9, "PBEsol": -11.5}, "core's_part_of_a_in_HSE06_MHz": 0.95, "axial_b_MHz": {"HSE06": -1.73, "DD-PBE0": -1.78, "r²SCAN": -1.89, "PBEsol": -2.08}, "principal_values_in_HSE06_MHz": [-14.0, -9.24, -8.41], "axis_of_b_in_HSE06": "0.84 -0.53 0.09", "quadrupole_coupling_eQVzz/h_MHz": {"HSE06": 0.38, "DD-PBE0": 0.38, "r²SCAN": 0.37, "PBEsol": 0.47}, "η_in_HSE06": 0.32}, {"nucleus": "¹⁷O", "count": 1, "place_Å": "-0.72 -0.70 -1.90", "from_the_nearest_atom_with_the_most_spin_Å": 2.15, "neighbours": "2 Zr at 2.00 to 2.03 Å and 1 Fe at 2.15 Å", "spin_on_each_atom": {"HSE06": 0.049, "DD-PBE0": 0.052, "r²SCAN": 0.061, "PBEsol": 0.074}, "spin_in_its_sphere_in_HSE06": {"s": 0.004, "p": 0.033}, "isotropic_a_MHz": {"HSE06": -8.97, "DD-PBE0": -9.08, "r²SCAN": -10.7, "PBEsol": -9.54}, "core's_part_of_a_in_HSE06_MHz": 1.36, "axial_b_MHz": {"HSE06": -1.93, "DD-PBE0": -1.99, "r²SCAN": -2.28, "PBEsol": -2.44}, "principal_values_in_HSE06_MHz": [-12.8, -7.42, -6.67], "axis_of_b_in_HSE06": "0.34 0.35 0.87", "quadrupole_coupling_eQVzz/h_MHz": {"HSE06": -0.42, "DD-PBE0": -0.39, "r²SCAN": -0.37, "PBEsol": -0.54}, "η_in_HSE06": 0.45}, {"nucleus": "¹⁷O", "count": 1, "place_Å": "-1.16 -1.56 0.82", "from_the_nearest_atom_with_the_most_spin_Å": 2.11, "neighbours": "2 Zr at 1.99 to 2.07 Å and 1 Fe at 2.11 Å", "spin_on_each_atom": {"HSE06": 0.035, "DD-PBE0": 0.037, "r²SCAN": 0.042, "PBEsol": 0.053}, "spin_in_its_sphere_in_HSE06": {"s": 0.004, "p": 0.021}, "isotropic_a_MHz": {"HSE06": -9.61, "DD-PBE0": -9.76, "r²SCAN": -10.9, "PBEsol": -10.5}, "core's_part_of_a_in_HSE06_MHz": 0.8, "axial_b_MHz": {"HSE06": -1.42, "DD-PBE0": -1.45, "r²SCAN": -1.53, "PBEsol": -1.65}, "principal_values_in_HSE06_MHz": [-12.5, -8.75, -7.63], "axis_of_b_in_HSE06": "0.56 0.72 -0.41", "quadrupole_coupling_eQVzz/h_MHz": {"HSE06": -1.01, "DD-PBE0": -1.03, "r²SCAN": -1.05, "PBEsol": -1.29}, "η_in_HSE06": 0.28}, {"nucleus": "¹⁷O", "count": 1, "place_Å": "1.69 -1.18 -0.99", "from_the_nearest_atom_with_the_most_spin_Å": 2.29, "neighbours": "3 Zr at 2.09 to 2.21 Å and 1 Fe at 2.29 Å", "spin_on_each_atom": {"HSE06": 0.028, "DD-PBE0": 0.029, "r²SCAN": 0.032, "PBEsol": 0.04}, "spin_in_its_sphere_in_HSE06": {"s": 0.003, "p": 0.019}, "isotropic_a_MHz": {"HSE06": -6.68, "DD-PBE0": -6.79, "r²SCAN": -7.69, "PBEsol": -7.4}, "core's_part_of_a_in_HSE06_MHz": 0.77, "axial_b_MHz": {"HSE06": -1.66, "DD-PBE0": -1.7, "r²SCAN": -1.86, "PBEsol": -2.05}, "principal_values_in_HSE06_MHz": [-9.99, -5.22, -4.82], "axis_of_b_in_HSE06": "0.77 -0.49 -0.42", "quadrupole_coupling_eQVzz/h_MHz": {"HSE06": 0.46, "DD-PBE0": 0.46, "r²SCAN": 0.51, "PBEsol": 0.57}, "η_in_HSE06": 0.46}, {"nucleus": "¹⁷O", "count": 2, "place_Å": "0.74 1.48 1.51", "from_the_nearest_atom_with_the_most_spin_Å": 2.24, "neighbours": "3 Zr at 2.11 to 2.21 Å and 1 Fe at 2.24 Å", "spin_on_each_atom": {"HSE06": 0.026, "DD-PBE0": 0.027, "r²SCAN": 0.031, "PBEsol": 0.038}, "spin_in_its_sphere_in_HSE06": {"s": 0.003, "p": 0.015}, "isotropic_a_MHz": {"HSE06": -6.98, "DD-PBE0": -7.12, "r²SCAN": -8.13, "PBEsol": -7.8}, "core's_part_of_a_in_HSE06_MHz": 0.58, "axial_b_MHz": {"HSE06": -1.29, "DD-PBE0": -1.31, "r²SCAN": -1.41, "PBEsol": -1.47}, "principal_values_in_HSE06_MHz": [-9.56, -5.94, -5.44], "axis_of_b_in_HSE06": "0.35 0.66 0.67", "quadrupole_coupling_eQVzz/h_MHz": {"HSE06": -0.68, "DD-PBE0": -0.7, "r²SCAN": -0.75, "PBEsol": -0.86}, "η_in_HSE06": 0.4}, {"nucleus": "¹⁷O", "count": 1, "place_Å": "1.26 -1.15 1.78", "from_the_nearest_atom_with_the_most_spin_Å": 2.47, "neighbours": "3 Zr at 2.10 to 2.18 Å", "spin_on_each_atom": {"HSE06": 0.022, "DD-PBE0": 0.023, "r²SCAN": 0.026, "PBEsol": 0.034}, "spin_in_its_sphere_in_HSE06": {"s": 0.002, "p": 0.015}, "isotropic_a_MHz": {"HSE06": -4.72, "DD-PBE0": -4.83, "r²SCAN": -5.57, "PBEsol": -5.49}, "core's_part_of_a_in_HSE06_MHz": 0.61, "axial_b_MHz": {"HSE06": -1.3, "DD-PBE0": -1.33, "r²SCAN": -1.46, "PBEsol": -1.62}, "principal_values_in_HSE06_MHz": [-7.31, -3.58, -3.26], "axis_of_b_in_HSE06": "0.52 -0.49 0.70", "quadrupole_coupling_eQVzz/h_MHz": {"HSE06": 1.35, "DD-PBE0": 1.3, "r²SCAN": 1.16, "PBEsol": 0.94}, "η_in_HSE06": 0.57}, {"nucleus": "⁹¹Zr", "count": 1, "place_Å": "-2.86 2.56 0.47", "from_the_nearest_atom_with_the_most_spin_Å": 3.87, "neighbours": "7 O at 1.96 to 2.34 Å", "spin_on_each_atom": {"HSE06": 0.005, "DD-PBE0": 0.005, "r²SCAN": 0.004, "PBEsol": 0.005}, "spin_in_its_sphere_in_HSE06": {"s": 0.001, "d": 0.004}, "isotropic_a_MHz": {"HSE06": -1.67, "DD-PBE0": -1.73, "r²SCAN": -1.81, "PBEsol": -2.71}, "axial_b_MHz": {"HSE06": -0.22, "DD-PBE0": -0.23, "r²SCAN": -0.24, "PBEsol": -0.3}, "principal_values_in_HSE06_MHz": [-2.11, -1.55, -1.35], "axis_of_b_in_HSE06": "-0.66 0.71 0.24", "quadrupole_coupling_eQVzz/h_MHz": {"HSE06": -21.7, "DD-PBE0": -21.7, "r²SCAN": -21.7, "PBEsol": -21.6}, "η_in_HSE06": 0.68}], "agreement_between_methods": {"about": "Each is against HSE06. The overlap is 1 − Σ|s − s′|/Σ(|s| + |s′|) over all atoms, and is 1 where their spins are the same. The counts and the mean are over the shells above that have a principal value of 5 MHz or more in HSE06, and the mean is of the changes' sizes, in the principal value whose axis lies nearest to that of HSE06's largest. DD-PBE0 has nearly HSE06's share of exact exchange in this host, so their agreement is little test.", "DD-PBE0": {"overlap_of_the_atoms'_spins": 1.0, "shells_with_the_same_sign_of_a": "7 of 7", "same_strongest_shell": true, "mean_change_in_the_largest_principal_value_percent": 2}, "r²SCAN": {"overlap_of_the_atoms'_spins": 0.99, "shells_with_the_same_sign_of_a": "7 of 7", "same_strongest_shell": true, "mean_change_in_the_largest_principal_value_percent": 15}, "PBEsol": {"overlap_of_the_atoms'_spins": 0.97, "shells_with_the_same_sign_of_a": "7 of 7", "same_strongest_shell": true, "mean_change_in_the_largest_principal_value_percent": 14}}, "host_crystal": {"space_group": "P2_1/c", "primitive_cell_Å": ["5.1534 0.0000 -0.0098", "0.0000 5.2249 0.0000", "-0.8617 0.0000 5.2606"], "supercell_matrix": [[-1, -2, -1], [1, -2, 1], [-2, 1, 1]], "nearest_image_Å": 12.5}, "run_times": ["a rough start in PBEsol or PBEsol+U, an HSE06 relaxation, and the couplings in HSE06 and then in the three other methods, in VASP (144 atoms): 55,494 s on 16 vCPUs (AMD EPYC)."]}